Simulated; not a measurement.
{"series": "Responses to fields and strains: Fluorite oxides with 2 La on cation sites, 1 anion vacancy and 2 uncompensated anion vacancies, in a cell of 32 formula units, stress-free", "what_changes": "the host", "about": "These values are gathered from the members' own records, and the series may have further members that aren't given here. A pair of members is compared in the methods that have both. The methods disagree on it if two put it in opposite orders, each by more than any stated margin, and it's otherwise too close to tell if one is within that margin. Signs are counted likewise. A percentage is null where the mean size is within the margin. Agreement between methods doesn't show that they're right.", "quantities": [{"quantity": "the polar phase's mean static permittivity"}, {"quantity": "the polar phase's e33, in C/m²"}, {"quantity": "the polar phase's d33 with its plane clamped, in pm/V"}, {"quantity": "the tetragonal phase's mean static permittivity", "methods_and_checks": ["DFT, for one domain at 0 K, from structures that the learned potential PET-MAD proposed. Each functional has its own relaxations. Against measurements, the static permittivity of stress-free cells in r²SCAN+rVV10 had errors of −31 to +145% (8 values) in HfO2 and its alloys and −11 to +27% (6 values) in ZrO2 and its alloys."], "members": [{"member": "Hf0.5Zr0.5O2", "note": "In every method the tetragonal cell has distorted with the cell's own period, and only 59 to 64% of the Hf and Zr that could have eight bonds keep them. That can halve its permittivity.", "r²SCAN+rVV10": 33.9, "r²SCAN": 35.3, "PBEsol": 35.3, "LDA": 34.1, "HSE06": 34.9}, {"member": "HfO2", "note": "In every method the tetragonal cell has distorted with the cell's own period, and only 32 to 53% of the Hf and Zr that could have eight bonds keep them. That can halve its permittivity.", "r²SCAN+rVV10": 31.7, "r²SCAN": 31.1, "PBEsol": 33.1, "LDA": 30.7, "HSE06": 34.6}, {"member": "ZrO2", "r²SCAN+rVV10": 45.9, "r²SCAN": 50.5, "PBEsol": 50.1, "LDA": 39.7, "HSE06": 50.6}], "agreement": {"margin": 0.4, "all methods": {"on_each_member's_sign": {"agree": 3, "disagree": 0}, "on_each_pair's_order": {"agree": 2, "disagree": 0, "too_close_to_tell": 1}}, "r²SCAN against r²SCAN+rVV10": {"on_each_member's_sign": {"agree": 3, "disagree": 0}, "on_each_pair's_order": {"agree": 3, "disagree": 0}, "mean_difference": 1.8, "mean_absolute_difference_as_percent_of_the_mean_size": 5.9, "mean_absolute_difference_in_changes_between_members_as_percent_of_their_mean_size": 36.6}, "PBEsol against r²SCAN+rVV10": {"on_each_member's_sign": {"agree": 3, "disagree": 0}, "on_each_pair's_order": {"agree": 3, "disagree": 0}, "mean_difference": 2.33, "mean_absolute_difference_as_percent_of_the_mean_size": 6.3, "mean_absolute_difference_in_changes_between_members_as_percent_of_their_mean_size": 19.7}, "LDA against r²SCAN+rVV10": {"on_each_member's_sign": {"agree": 3, "disagree": 0}, "on_each_pair's_order": {"agree": 3, "disagree": 0}, "mean_difference": -2.33, "mean_absolute_difference_as_percent_of_the_mean_size": 6.6, "mean_absolute_difference_in_changes_between_members_as_percent_of_their_mean_size": 45.1}, "HSE06 against r²SCAN+rVV10": {"on_each_member's_sign": {"agree": 3, "disagree": 0}, "on_each_pair's_order": {"agree": 2, "disagree": 0, "too_close_to_tell": 1}, "mean_difference": 2.87, "mean_absolute_difference_as_percent_of_the_mean_size": 7.7, "mean_absolute_difference_in_changes_between_members_as_percent_of_their_mean_size": 26.1}}}, {"quantity": "the monoclinic phase's mean static permittivity"}]}